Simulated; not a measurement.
{"what": "the O 1s, Ti 2p and Hf 4f XPS lines at a defect", "defect": "interstitial O", "place": "0.9 Å from the electrode's outer plane at interface 1", "stack": "monoclinic HfO₂(001) between TiN(111) electrodes", "series": ["XPS lines: Interstitial O at the interface, for monoclinic HfO₂ between electrodes, by the electrode", "XPS lines: Interstitials at interface 1, in a stack of monoclinic HfO₂(001) between TiN(111) electrodes, by the element"], "model": "The clean cell has 356 atoms and an area of 159 Å², with sides of 15.3 and 10.4 Å. It repeats the electrode and the oxide with no vacuum, so it's a shorted capacitor with two interfaces, whose outer planes of metal are 18.3 Å apart. The electrode is 7 atomic planes of rock-salt TiN(111), ending in Ti. It's strained by +2.5% and 0.0% in the plane, to fit the oxide, which has r²SCAN's lattice. The oxide has its exact formula, with no further oxygen for the electrode. From interface 1 to 2, its planes of 12 cations have 12, 24, 24, 24, 24, 24 and 12 O atoms before, between and after them. The learned potential PET-MAD annealed its faces from 2200 K, with springs that kept the electrode whole and the layers from mixing. r²SCAN took the lowest of 3 such stacks, tried 28 local disturbances on it (none of the last round lowered it by over 0.06 eV), and relaxed its atoms and period. It is one model, and a real interface has many structures.", "method": "XPS binding energies by ΔSCF in VASP 6.6.1, with plane waves to 420 eV and PAW potentials, in the meta-GGA r²SCAN, the meta-GGA LAK and the GGA PBEsol, each self-consistent. A binding energy is the total energy with one core electron taken from one atom, less the ground state's, with the atoms held. The valence electrons relax about the hole. The hole is spherical and has no spin, and the other core electrons are frozen, so there are no multiplets, spin–orbit splittings, satellites or widths. The structures were relaxed beforehand in our DFT code's r²SCAN. The runs have the one k-point (¼, ¼, 0), 0.2 eV of Gaussian smearing and no spin. The electron goes to the Fermi level, so the cell stays neutral. The hole's periodic images are removed by this study's own model of a Gaussian charge between grounded plates, with the oxide's calculated optical permittivity. The metal's electrons screen the hole, partly on its own atom, whose gain is counted in the bands within about 1 eV of the Fermi level. Holes are made only in the metal and within about 5.5 Å of it, since in so small a cell a further one and its images can pull the oxide's conduction band down to the Fermi level. The defect has the lowest form that a search found near its site, from starts that were built by rule or proposed by learned potentials. It's named as it was built, and its bonds show what it became. Only a few of the added and near atoms have a hole. Most near ones were picked for a bond to an added atom or for the largest change of their potential in our DFT code, so they aren't typical. The Fermi level sets its charge. Its own images are removed by that model too, with the static permittivity and a charge that is fitted to the far atoms' levels. The PAW files are Hf_sv_GW, N, O and Ti_sv. Where mixing didn't settle, a run went on by direct minimisation, and any error from FEXCP is that first try's.", "known_errors": "Against measurements, this study's HSE06 values (r²SCAN's at metals) were off on average by 0.32 eV (28.4%) in 55 shifts of atoms at interfaces or defects (with the right sign in 50 of the 51 of 0.3 eV or more), 0.33 eV (12.1%) in 16 shifts between layers (with the right sign in 16 of the 16 of 0.3 eV or more) and 0.42 eV (42% of a typical shift of 1 eV) in 38 lines counted from another element's or from a metal's Fermi level. Our marks are 25% with nine right signs in ten for each of the first two groups, and 0.5 eV for the third. By those, the first misses. Without GeO₂'s values, whose miss led us to change Ge's PAW file, the first group was 0.29 eV (26.6%) off, and the first misses. 49 more measured values have no calculated one. A measured peak's assignment to a bonding is itself often inferred, and some were measured on another shell, as Ga's and Ge's 3d. Of the shifts in the first two groups, O's 12 were 0.50 eV (32.1%) off. As a test of the frozen core, HSE06's shifts between gas molecules were set against all-electron ΔSCF in PySCF: O 1s was, on average over 15 shifts, 0.02 eV (1%) off; Ti 2p was, in one shift, 0.29 eV (7%) too large; Hf 4f was, on average over 3 shifts, 0.29 eV (21%) too large. The oxide's binding energies include this model's interface dipole, and are probably too high: against 18 measurements, such stacks' barriers for electrons in our DFT code's HSE06 were 0.8 eV off on average (25%) with oxidised interfaces and 1.3 eV (42%) with stoichiometric ones, mostly too low. In r²SCAN, in two stacks on Ru, a 4 × 4 mesh of k-points lowered the metal's line by 0.12 to 0.13 eV, which can be most of a metal atom's shift, and six of the oxide's by up to 0.06 eV (6% of a shift of 1 eV). In four stacks, twice the area moved eight of the oxide's lines by −0.07 to +0.12 eV. It raised most those whose hole draws part of an electron into the oxide, as happens where the barrier is low. ", "notes": ["No value is given where the hole and its periodic images pull an empty level of the oxide down to the Fermi level, and so draw electrons from the metal, which sudden photoemission need not do. That is so in r²SCAN, LAK and PBEsol for Hf199 in the clean stack, Hf196 in the clean stack and Hf299 in the clean stack.", "A hole within 3.5 Å of the metal can take much of an electron from it. Its value is then that of this well-screened state, which lies up to about 1 eV under the poorly screened one, may hold only part of the line's intensity, and doesn't count in a mean line. That is so in r²SCAN, LAK and PBEsol for Hf158 in the clean stack and Hf158 with the defect."], "conventions": "A shift is positive where the binding energy is higher, and counts from a layer's mean line in the clean stack: O 1s and Hf 4f from that of the monoclinic HfO₂(001) and Ti 2p from that of the electrode. A mean line is that of the layer's regular inner atoms, with their mean initial state and the mean screening of up to three of them. In the oxide they are those 3 to 5.5 Å from the metal, which screens them more than it would a thick film, and so unevenly that this zero is uncertain by a few tenths of an eV. A shift's initial-state part is that of the core's Kohn–Sham level in the ground state, and its final-state part is the rest, which comes from how the hole is screened. Each binding energy is calculated as a difference from the same line in a gas, and put on an absolute scale by the measured O 1s at 539.9 eV in H₂O (as given in Huang, J. Chem. Theory Comput., 20, 7990, 2024) and Ti 2p₃/₂ at 465.4 eV in TiCl₄ (as given in Kahk, Faraday Discuss., 236, 364, 2022). A shift uses no measured value. Bader charges are our DFT code's, in r²SCAN, without the hole. Atoms keep their numbers in the clean stack. A depth counts from the plane that divides two layers, which an interface's own atoms can lie on either side of. Added atoms follow the last. A change is an atom's binding energy with the defect, less its own in the clean stack. Places in Å count from the defect's centre, with z across the layers.", "mean_lines_of_the_clean_stack": [{"line": "Ti 2p", "layer": "electrode", "inner_atoms": 40, "of_which_a_hole_counts_in_the_mean": 1, "shift_eV": "the zero", "Ti 2p₃/₂ binding energy from the Fermi level, eV": {"r²SCAN": 455.21, "LAK": 455.08, "PBEsol": 455.64}, "standard_deviation_of_their_initial_state_shifts_in_PBEsol_eV": 0.05}, {"line": "Hf 4f", "layer": "monoclinic HfO₂(001)", "inner_atoms": 24, "of_which_a_hole_counts_in_the_mean": 0, "shift_eV": "the zero", "standard_deviation_of_their_initial_state_shifts_in_PBEsol_eV": 0.17}, {"line": "O 1s", "layer": "monoclinic HfO₂(001)", "inner_atoms": 47, "of_which_a_hole_counts_in_the_mean": 3, "shift_eV": "the zero", "O 1s binding energy from the Fermi level, eV": {"r²SCAN": 531.49, "LAK": 531.45, "PBEsol": 531.56}, "standard_deviation_of_their_initial_state_shifts_in_PBEsol_eV": 0.31, "part of the line that is screening by the other layers, in the continuum model, eV": -0.37}], "the_same_atoms_in_the_clean_stack": [{"atom": "Ti126", "place": "in the electrode's outer plane at interface 1", "bonds_angstrom": {"N106": 2.022, "N109": 2.043, "N105": 2.097, "O152": 2.098, "O145": 2.139}, "bader_charge": 1.48, "Ti 2p shift, eV": {"r²SCAN": -0.51, "LAK": -0.5, "PBEsol": -0.51}, "parts_of_PBEsol's_shift_eV": {"initial_state": -0.47, "final_state": -0.04}, "Ti 2p₃/₂ binding energy from the Fermi level, eV": {"r²SCAN": 454.7, "LAK": 454.58, "PBEsol": 455.13}}, {"atom": "Hf158", "place": "2.5 Å into the monoclinic HfO₂(001) from the electrode's outer plane at interface 1", "bonds_angstrom": {"O170": 1.99, "O176": 2.155, "O182": 2.156, "O145": 2.259, "Ti125": 3.095}, "bader_charge": 1.51, "Hf 4f binding energy from the Fermi level, less that of gaseous HfF₄ from the vacuum, eV": {"r²SCAN": -9.37, "LAK": -9.27, "PBEsol": -9.17}, "its_gain_of_electrons_with_the_hole_in_r²SCAN": 0.53}, {"atom": "O170", "place": "3.2 Å into the monoclinic HfO₂(001) from the electrode's outer plane at interface 1", "bonds_angstrom": {"Hf158": 1.99, "Hf163": 2.081, "Hf194": 2.202}, "bond_angles_degrees": [104, 106, 148], "bader_charge": -1.35, "O 1s shift, eV": {"r²SCAN": -0.16, "LAK": -0.14, "PBEsol": -0.16}, "parts_of_PBEsol's_shift_eV": {"initial_state": -0.04, "final_state": -0.12}, "O 1s binding energy from the Fermi level, eV": {"r²SCAN": 531.34, "LAK": 531.31, "PBEsol": 531.39}, "its_gain_of_electrons_with_the_hole_in_r²SCAN": 0.0}], "with_the_defect": [{"place": "0.9 Å outside the electrode's outer plane at interface 1", "new_bonds_angstrom": {"Ti125–O357": 2.09, "Ti126–O357": 2.03, "Ti129–O357": 2.01, "Hf158–O357": 1.97}, "atoms_with_a_hole": [{"atom": "O357", "which": "added", "place": "0.9 Å outside the electrode's outer plane at interface 1", "bonds_angstrom": {"Hf158": 1.974, "Ti129": 2.01, "Ti126": 2.032, "Ti125": 2.09}, "bader_charge": -1.35, "O 1s shift, eV": {"r²SCAN": -0.27, "LAK": -0.26, "PBEsol": -0.24}, "parts_of_PBEsol's_shift_eV": {"initial_state": 0.02, "final_state": -0.26}, "O 1s binding energy from the Fermi level, eV": {"r²SCAN": 531.23, "LAK": 531.19, "PBEsol": 531.31}}, {"atom": "Ti126", "which": "bonded to the added O", "place": "in the electrode's outer plane at interface 1", "bonds_angstrom": {"N106": 2.004, "O357": 2.032, "N109": 2.055, "O152": 2.093, "N105": 2.141, "O145": 2.165}, "bader_charge": 1.83, "Ti 2p shift, eV": {"r²SCAN": -0.19, "LAK": -0.2, "PBEsol": -0.16}, "parts_of_PBEsol's_shift_eV": {"initial_state": -0.03, "final_state": -0.13}, "Ti 2p₃/₂ binding energy from the Fermi level, eV": {"r²SCAN": 455.02, "LAK": 454.88, "PBEsol": 455.48}, "change_eV": {"r²SCAN": 0.32, "LAK": 0.3, "PBEsol": 0.34}, "parts_of_PBEsol's_change_eV": {"initial_state": 0.44, "final_state": -0.1}}, {"atom": "Hf158", "which": "bonded to the added O", "place": "2.6 Å into the monoclinic HfO₂(001) from the electrode's outer plane at interface 1", "bonds_angstrom": {"O357": 1.974, "O170": 2.048, "O182": 2.112, "O176": 2.146, "O145": 2.227}, "bader_charge": 1.97, "Hf 4f binding energy from the Fermi level, less that of gaseous HfF₄ from the vacuum, eV": {"r²SCAN": -9.33, "LAK": -9.21, "PBEsol": -9.23}, "its_gain_of_electrons_with_the_hole_in_r²SCAN": 0.66, "change_eV": {"r²SCAN": 0.04, "LAK": 0.06, "PBEsol": -0.06}, "parts_of_PBEsol's_change_eV": {"initial_state": -0.21, "final_state": 0.15}}, {"atom": "O170", "which": "2.5 Å from the defect's centre", "place": "3.3 Å into the monoclinic HfO₂(001) from the electrode's outer plane at interface 1", "bonds_angstrom": {"Hf158": 2.048, "Hf163": 2.066, "Hf194": 2.108}, "bond_angles_degrees": [106, 107, 144], "bader_charge": -1.33, "O 1s shift, eV": {"r²SCAN": -0.21, "LAK": -0.17, "PBEsol": -0.23}, "parts_of_PBEsol's_shift_eV": {"initial_state": -0.23, "final_state": 0.0}, "O 1s binding energy from the Fermi level, eV": {"r²SCAN": 531.29, "LAK": 531.28, "PBEsol": 531.33}, "its_gain_of_electrons_with_the_hole_in_r²SCAN": 0.0, "change_eV": {"r²SCAN": -0.05, "LAK": -0.03, "PBEsol": -0.07}, "parts_of_PBEsol's_change_eV": {"initial_state": -0.19, "final_state": 0.12}}], "near_atoms_angstrom": {"O357": [0.0, 0.0, 0.0], "Hf158": [-0.92, 0.62, 1.63], "Ti129": [1.45, -0.95, -1.02], "Ti126": [-0.01, 1.75, -1.03], "Ti125": [-1.61, -0.96, -0.92], "O170": [0.55, -0.59, 2.38], "N109": [1.46, 0.81, -2.11], "N105": [-1.61, 0.8, -2.08], "N108": [-0.1, -1.76, -2.13], "O145": [-1.6, 2.3, 0.33], "O152": [1.4, 2.54, 0.3], "O144": [2.96, -0.18, 0.46], "O151": [1.34, -2.67, 0.34], "O146": [-1.57, -2.78, 0.32], "Ti87": [-0.11, -0.06, -3.3], "Hf163": [2.23, -1.68, 1.89], "Ti130": [2.99, 1.64, -0.92]}, "PBEsol's initial-state changes of the near atoms' lines, with no hole, eV": {"Hf158 4f": -0.21, "Ti129 2p": 0.23, "Ti126 2p": 0.44, "Ti125 2p": 0.33, "O170 1s": -0.19, "N109 1s": -0.01, "N105 1s": -0.03, "N108 1s": 0.01, "O145 1s": -0.01, "O152 1s": -0.12, "O144 1s": -0.1, "O151 1s": -0.04, "O146 1s": 0.06, "Ti87 2p": -0.01, "Hf163 4f": 0.14, "Ti130 2p": -0.02}}], "agreement_of_the_functionals_on_the_changes": {"margin": 0.1, "all methods": {"on_each_atom's_sign": {"agree": 1, "disagree": 0, "too_close_to_tell": 2}, "on_each_pair's_order": {"agree": 2, "disagree": 0, "too_close_to_tell": 1}}, "LAK against r²SCAN": {"on_each_atom's_sign": {"agree": 1, "disagree": 0, "too_close_to_tell": 2}, "on_each_pair's_order": {"agree": 2, "disagree": 0, "too_close_to_tell": 1}, "mean_difference": 0.00667, "mean_absolute_difference_as_percent_of_the_mean_size": 14.6, "mean_absolute_difference_in_changes_between_atoms_as_percent_of_their_mean_size": 10.8}, "PBEsol against r²SCAN": {"on_each_atom's_sign": {"agree": 1, "disagree": 0, "too_close_to_tell": 2}, "on_each_pair's_order": {"agree": 2, "disagree": 0, "too_close_to_tell": 1}, "mean_difference": -0.0333, "mean_absolute_difference_as_percent_of_the_mean_size": 34.1, "mean_absolute_difference_in_changes_between_atoms_as_percent_of_their_mean_size": 32.4}}, "median minutes for one hole on 32 CPUs, with each functional starting from the last one's orbitals": {"PBEsol": 29.1, "r²SCAN": 21.8, "LAK": 29.5}, "run_times": ["single points of the ground state in VASP, in PBEsol, then r²SCAN, then LAK, 2 runs (356 to 357 atoms): 3,864 to 4,106 s each on 32 vCPUs (AMD EPYC).", "single points with a core hole in VASP, in PBEsol, then r²SCAN, then LAK, 14 runs (356 to 357 atoms): 3,562 to 12,038 s each on 32 vCPUs (AMD EPYC, Intel Xeon)."]}